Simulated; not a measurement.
{"formula": "FeIrBr6", "space_group": "P-31c", "property": "orbital make-up of the electronic states", "method": {"name": "r²SCAN+U+rVV10 (U = 2.5 eV on Fe), with Löwdin's projections of the states", "program": "our DFT code", "known_error": "In our tests on eleven compounds of Cr to Ni, VASP's U, which acts on other orbitals than our DFT code's, gave the d states 1 to 9 points more of the valence edge, in one made the lowest empty state another band's, and moved the d states' centre up by up to 0.4 eV and the anion's p down by up to 0.6 in the five where those were compared, while another choice of orbitals often changes a share by 10 to 60% of itself."}, "notes": ["Our DFT code projects the states on free atoms' orbitals, made orthogonal by Löwdin's method, and our own script averages over energy, so counts and shares are approximate.", "A shell's centre is the mean energy of the middle 80% of its filled states, over all its element's atoms, and its marks are the means around their 10% and 90% points. Its count includes its share of the bonds, so a formally empty shell has one too.", "Energies are from the valence-band top, and states are counted down to −12 eV, or −17 for Br 4p. A shell may have gaps between its marks, so its centre is a mean and needn't be a level. Weight in a distant band can pull a mark far out, and the centre too.", "The U lowers the filled states of the shell that it acts on and raises the empty ones, so these figures depend on its size.", "The shares of the highest filled and the lowest empty state are means over any states that are degenerate with them. Those within 0.3 eV can differ, since a flatter band nearby can outweigh that state.", "The rest of the states lies in shells that aren't named, such as most elements' outer s, or in no orbital, as between the atoms. Most metals' empty p shells aren't projected on, so their neighbours' counts and shares take in part of that weight.", "These states are calculated without spin–orbit coupling, which would split Br 4p and Ir 5d.", "The remaining notes are on the crystal's structure and ground state.", "In our tests on five chlorides and bromides, the gap in r²SCAN with a U was up to 1.5 eV too narrow.", "With spin–orbit coupling a gap in r²SCAN+U+rVV10 is usually too narrow, so it needn't be nearer the real one than the gap without.", "r²SCAN+U+rVV10 can choose the wrong magnetic order, or give one to a crystal that really has none."], "values": {"filled_shells": {"Fe 3d": {"electrons_per_atom": 5.9, "centre_eV": -6.51, "lower_mark_eV": -7.1, "upper_mark_eV": -2.5}, "Ir 5d": {"electrons_per_atom": 7.6, "centre_eV": -2.2, "lower_mark_eV": -4.7, "upper_mark_eV": -0.1}, "Br 4p": {"electrons_per_atom": 5.3, "centre_eV": -2.84, "lower_mark_eV": -5.0, "upper_mark_eV": -0.9}}, "shares_within_0.3_eV_of_the_valence_band_top_percent": {"Ir 5d": 51, "Br 4p": 45, "Fe 3d": 2, "the rest": 1}, "shares_within_0.3_eV_of_the_conduction_band_bottom_percent": {"Fe 3d": 77, "Br 4p": 19, "Ir 5d": 2, "the rest": 2}, "shares_of_the_highest_filled_state_percent": {"Ir 5d": 50, "Br 4p": 48, "Fe 3d": 2, "the rest": 1}, "shares_of_the_lowest_empty_state_percent": {"Fe 3d": 62, "Br 4p": 33, "Ir 5d": 2, "the rest": 2}}, "structure": {"cell": {"a": 6.374, "c": 12.084}, "sites": [["Fe", "2a", 0, 0, 0.25], ["Ir", "2c", "1/3", "2/3", 0.25], ["Br", "12i", 0.0205, 0.3412, 0.1313]], "relaxed_in": "r²SCAN+U+rVV10 (U = 2.5 eV on Fe)", "starting_structure": "a calculated one, made by putting other elements into a structure from the Materials Project or the Crystallography Open Database and relaxing it with the learned potential PET-OMat"}, "ground_state": {"method": "r²SCAN+U+rVV10", "program": "our DFT code", "energy_above_hull_meV_per_atom": 0, "magnetic_order": "antiferromagnetic"}, "run_times": {"this_property": ["Our DFT code, r²SCAN+U+rVV10 single point with density of states (16 atoms, 75 k-points, 500-point k-mesh for the density of states, spin-polarised): 2.2 min on 16 vCPUs (Intel Xeon)."]}}